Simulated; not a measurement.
{"formula": "CsIn2AcBr6", "space_group": "R3", "property": "spin–orbit splittings at the band edges", "method": {"name": "r²SCAN with spin–orbit coupling", "program": "dft", "known_error": "In our tests on 11 semiconductors with no atom heavier than tellurium, r²SCAN's split-off energies were typically 5% under the measured ones (in Carrier and Wei, arXiv:cond-mat/0403409), while its gaps are usually too narrow, and its spin splittings have had only one test against measurement (Sakano et al., arXiv:1205.3005)."}, "notes": ["The bands, and so the gap, were made self-consistent with spin–orbit coupling, with no atom moved.", "Coordinates of k are in the reciprocal axes of the conventional cell.", "The remaining notes are on the crystal's structure and ground state.", "The gap of a halide in r²SCAN+rVV10 is typically 25 to 35% too narrow, by our tests."], "caution": "The crystal's structure or ground state is in some doubt; see the notes after the results.", "values": {"r²SCAN_gap_without_the_coupling_eV": 3.47, "r²SCAN_gap_with_the_coupling_eV": 3.39, "valence_top_at": "near k = (0, 0, 0.31)", "conduction_bottom_at": "near k = (0.19, 0.34, 0.87)", "valence_spin_splitting_meV": 23, "valence_spin_splitting_coefficient_α_eV_Å": 0.12, "conduction_spin_splitting_meV": 70}, "structure": {"cell": {"a": 8.581, "c": 18.669}, "sites": [["Cs", "3a", 0, 0, 0], ["In", "3a", 0, 0, 0.2487], ["In", "3a", 0, 0, 0.7704], ["Ac", "3a", 0, 0, 0.5428], ["Br", "9b", 0.049, 0.319, 0.1415], ["Br", "9b", 0.0962, 0.706, 0.3222]], "relaxed_in": "r²SCAN+rVV10", "starting_structure": "a calculated one from the Alexandria database"}, "ground_state": {"method": "r²SCAN+rVV10", "program": "dft", "energy_above_hull_meV_per_atom": 102, "magnetic_order": "none"}, "notes_on_the_results": {"notes": ["Without the coupling, neither edge is a threefold level that lies clear of the other bands, so no split-off energy is given.", "Spins at the valence edge: the band's two branches lie 23 meV apart. The edge lies 0.105 Å⁻¹ from Γ, where time reversal makes them meet, and 5.7 meV higher than the band there. Near Γ they part by 2αk, with a linear coefficient α of 0.12 eV Å in every direction. The spins mix Rashba's pattern with a radial one. Their component along any one axis makes up at most 36% of their squared length, with each direction of k weighted by its splitting squared. Rashba's pattern makes up 64% of the spins' squared length, with the same weights.", "Spins at the conduction edge: the band's two branches lie 70 meV apart. The edge lies 0.153 Å⁻¹ from the zone-boundary point k = (0, 0.5, 1), where time reversal makes them meet, and 65 meV lower than the band there. The mean of the two branches is lower at the edge too, and without the coupling the edge already lies 0.15 Å⁻¹ from that point. So it has been moved by something besides the splitting, and no linear coefficient describes it. Close to that point the band's branches part by 2αk, with α of 0.46 eV Å roughly along [1 −1 0], 0.14 roughly along [3 3 −1], and 0.05 at right angles to both, which doesn't count as the edge's.", "The remaining notes are on the crystal's structure and ground state.", "The crystal's relaxation moved far from the starting structure."]}, "run_times": {"this_property": ["r²SCAN single point, 2 runs (10 atoms): 21 s (3×3×3 k-mesh) and 41 s (98 k-points) on 4 vCPUs (Intel Xeon).", "r²SCAN single point with band energies, 2 runs (10 atoms, 3×3×3 k-mesh): 75 s (bands at 47 k-points) and 80 s (bands at 45 k-points) on 4 vCPUs (Intel Xeon).", "r²SCAN single point with band energies (10 atoms, 3×3×3 k-mesh, bands at 55 k-points): 25 s on 16 vCPUs (Intel Xeon).", "r²SCAN+SOC single point with band energies (10 atoms, 3×3×3 k-mesh, with a search for the band edges over many further k-points): 2.7 min on 16 vCPUs (AMD EPYC).", "Together these used 65 vCPU-minutes."]}}